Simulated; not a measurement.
{"step": "Si–H → bare Si + H on a nearby anion", "site": "a dangling bond on Si, backed by three O", "place": "4.3 Å into the amorphous SiO₂ from interface 2, strained Si₀.₇₅Ge₀.₂₅(110) under SiO₂", "stack": "SiO₂ on strained Si₀.₇₅Ge₀.₂₅(110)", "series": ["the step X–H → bare X + H on a nearby anion (X is the site's own atom), at the dangling bonds in a stack of SiO₂ on strained Si₀.₇₅Ge₀.₂₅(110)"], "model": "The clean cell has 231 atoms and is 10.9 × 11.5 Å in the plane. It repeats 19 Å of Si₀.₇₅Ge₀.₂₅ and 12 Å of amorphous SiO₂, with no vacuum. In the plane the Si₀.₇₅Ge₀.₂₅ has r²SCAN's lattice constant of Si (a = 5.444 Å). The alloy has its share of Ge in each plane, at random, but its atoms that bond to the film's anions are all Si, and so are those that bear H. Its band edges are those of a 16-atom cell, which in r²SCAN lay within 0.06 eV (about 10% of the gap) of the mean of six random 64-atom ones. The film is one small, fully bonded network of about 2.3 g/cm³, which stands in for the glass. The channel's atoms with one, two and three bonds to O number 10, 1 and 0 at interface 1, and 10, 0 and 0 at interface 2. The cell has the bonds of a model of SiO₂ on Si(110). That is one of 48 networks that were annealed by switching bonds under a model of springs, with six H atoms on chosen sorts of site. The learned potential PET-MAD relaxed the lowest, and r²SCAN chose among eight for a low energy, a clean gap, a small field in the channel and a usual density. The cell was aged until 47 anneals and pushes with PET-MAD proposed nothing that r²SCAN put 0.01 eV lower. r²SCAN then relaxed its atoms and its period. A real interface has many local structures, and this is only one.", "method": "Plane-wave PAW DFT in our DFT code, with waves that fade out about a cutoff of 510 eV and end at 561, the one k-point (¼, ¼, ¼) and 0.01 eV of Gaussian smearing. A model of springs sketched routes for this step, with its possible partners and the sides from which they meet. A learned potential followed those, and proposed 3 routes. The meta-GGA r²SCAN took a single point at each one's top, and relaxed the ends of each, with all atoms free in a fixed lattice. It ran a climbing-image nudged elastic band of five inner images on 3 of them, and the one with about the lowest top is given, with a preference for the named bonds and for low ends. The screened hybrid HSE06 then relaxed that route's ends and band again. The values in the double range-separated hybrid HISS are single points on HSE06's structures. The values in the GGA RPBE are single points on r²SCAN's structures. The periodic images of each stage's fitted dipole are removed by this study's own model of layered dielectrics. Every functional's start, top and end were solved with a search for lower electronic states. This is one step at one site of one model, and another mechanism can be lower. The energies have no vibrations, tunnelling or temperature.", "known_errors": "Against 10 measured activation energies of H₂'s reaction with dangling bonds and of the H's loss, with zero-point terms, HSE06 was 0.35 eV off on average (16% of their size). That missed our marks, but beat predicting no change between like cases. The others' mean misses were: HISS 0.36 eV (17%), r²SCAN 0.39 eV (18%). At the Si and Ge of a channel, its barriers counted from H₂ in the gas were on average 0.33 eV too low (21%), and its energies to free an H atom 0.48 eV too high (18%). Some of the measured barriers count from H₂ dissolved in the oxide, which could move that first error by 0.1 eV (6%) either way. Those are all in Si, SiGe, SiC or SiO₂, and no other material's, passivant's or step's energy was checked. In 162 cases drawn at random, a wider search from another seed found a top over 0.1 eV lower in r²SCAN for 11, by up to 1.05 eV (65% of its barrier). In 124 cases, VASP's r²SCAN barrier on the same structures differed by 0.01 eV on average (0.9%).", "notes": ["In r²SCAN another route's end, with the products placed otherwise, lies 0.47 eV under this one's, so the barrier from there is that much higher."], "conventions": "The reaction energy is the end's less the start's. Each is this route's own local minimum, with the reactants or the products side by side, and their lowest form can lie well under it. Atoms keep their numbers in the clean stack, but for added ones and the site's own H, which follow those, and z runs across the layers. Each near atom is given in one periodic image, so a bond may cross the cell's edge. An IAO charge is an atom's charge in our DFT code's intrinsic atomic orbitals.", "bonds_in_HSE06": {"broken": ["Si126–H232"], "formed": ["O208–H232"]}, "barrier_eV": {"HSE06": 3.77, "HISS": 4.1, "r²SCAN": 3.75, "RPBE": 3.47}, "reverse_barrier_eV": {"HSE06": 0.78, "HISS": 0.85, "r²SCAN": 0.65, "RPBE": 0.73}, "reaction_energy_eV": {"HSE06": 2.99, "HISS": 3.25, "r²SCAN": 3.09, "RPBE": 2.74}, "agreement_of_the_functionals": {"spread_of_the_barrier": "0.63 eV, or 17% of HSE06's barrier", "all_give_the_reaction_energy_one_sign": true}, "paths": {"HSE06": {"distance_along_it_angstrom": [0.0, 0.63, 1.39, 2.12, 2.69, 3.17, 3.77], "uncorrected_energy_eV": [0.0, 0.06, 1.1, 3.77, 3.05, 3.01, 2.99], "lengths_angstrom": {"Si126–H232": [1.46, 1.46, 1.49, 1.66, 2.24, 2.39, 2.43], "O208–H232": [2.51, 2.47, 1.97, 1.21, 0.97, 0.97, 0.97]}}, "r²SCAN": {"distance_along_it_angstrom": [0.0, 0.7, 1.51, 2.26, 2.8, 3.36, 3.91], "uncorrected_energy_eV": [0.0, 0.05, 1.1, 3.75, 3.16, 3.11, 3.09], "lengths_angstrom": {"Si126–H232": [1.46, 1.46, 1.49, 1.68, 2.23, 2.39, 2.43], "O208–H232": [2.51, 2.49, 1.98, 1.2, 0.97, 0.97, 0.98]}}}, "hydrogen's_vibrations_in_r²SCAN": {"moving_atoms_with_all_others_held": ["H232"], "harmonic_modes_per_cm": {"start": [822, 845, 2301], "top": ["1291i", 578, 1876], "end": [408, 1147, 3460]}, "zero_point_energy_to_add_eV": {"barrier": {"H": -0.094, "D": -0.066}, "reverse_barrier": {"H": -0.159, "D": -0.112}, "reaction_energy": {"H": 0.065, "D": 0.046}}}, "rates": {"about": "Estimates as (kT/h) exp(−barrier/kT), with any zero-point term above, and with no entropy or tunnelling. They are for atoms that already lie as at that end, so the supply of a reactant isn't in them. A barrier under 0.15 eV has none, nor has a path with no top between its ends, or an end that is held or that lies over a dip. The isotope ratio is from the harmonic partition functions of the modes above. An error of 0.1 eV is a factor of 18 at 125 °C, and of 6 at 400 °C.", "forward at 125 °C": {"log10_per_second": {"HSE06": -33.6, "HISS": -37.8, "r²SCAN": -33.4, "RPBE": -29.8}, "spread_in_decades": 8.0, "rate_over_that_with_D_for_every_moving_H": 2.3}, "forward at 400 °C": {"log10_per_second": {"HSE06": -14.4, "HISS": -16.8, "r²SCAN": -14.2, "RPBE": -12.1}, "spread_in_decades": 4.7, "rate_over_that_with_D_for_every_moving_H": 1.7}, "reverse at 125 °C": {"log10_per_second": {"HSE06": 5.1, "HISS": 4.2, "r²SCAN": 6.7, "RPBE": 5.7}, "spread_in_decades": 2.5, "rate_over_that_with_D_for_every_moving_H": 4.2}, "reverse at 400 °C": {"log10_per_second": {"HSE06": 8.5, "HISS": 8.0, "r²SCAN": 9.5, "RPBE": 8.9}, "spread_in_decades": 1.5, "rate_over_that_with_D_for_every_moving_H": 2.5}}, "electrons_in_HSE06": {"gap of Si₀.₇₅Ge₀.₂₅, eV": 0.9, "start": {"iao_charges": {"H232": -0.17, "Si126": 1.58, "O208": -0.93}}, "top": {"iao_charges": {"H232": 0.26, "Si126": 1.1, "O208": -0.85}, "localised orbitals over the valence edge of Si₀.₇₅Ge₀.₂₅": [{"eV": -0.98, "spin": "both", "filling": 1.0, "largest_shares": {"Si126": 0.38, "H232": 0.22, "O208": 0.13, "O204": 0.07}}]}, "end": {"iao_charges": {"H232": 0.42, "Si126": 0.88, "O208": -0.77}, "localised orbitals over the valence edge of Si₀.₇₅Ge₀.₂₅": [{"eV": -0.71, "spin": "both", "filling": 1.0, "largest_shares": {"Si126": 0.59}}]}}, "ends_in_HSE06": {"start": [{"atom": "H232", "bonds_angstrom": {"Si126": 1.462}}, {"atom": "Si126", "bonds_angstrom": {"H232": 1.462, "O208": 1.597, "O172": 1.614, "O204": 1.63}, "bond_angles_degrees": [106.9, 107.8, 109.7, 110.2, 110.3, 111.8]}, {"atom": "O208", "bonds_angstrom": {"Si147": 1.592, "Si126": 1.597}, "bond_angles_degrees": [164.7]}], "end": [{"atom": "H232", "bonds_angstrom": {"O208": 0.972}}, {"atom": "Si126", "bonds_angstrom": {"O172": 1.681, "O204": 1.689, "O208": 2.076}, "bond_angles_degrees": [87.8, 91.8, 99.1]}, {"atom": "O208", "bonds_angstrom": {"H232": 0.972, "Si147": 1.669, "Si126": 2.076}, "bond_angles_degrees": [99.6, 108.6, 151.4]}]}, "near_atoms_in_HSE06_angstrom": {"start": {"H232": [1.39, 0.78, -0.26], "O208": [0.06, -1.23, 0.45], "Si126": [1.51, -0.59, 0.25], "Si147": [-1.19, -2.21, 0.54], "O215": [-2.38, -1.45, -0.24], "O172": [2.23, -0.59, 1.69], "O204": [2.33, -1.55, -0.78], "O196": [-1.51, 1.57, 2.1], "O162": [-2.01, 2.76, -0.22], "O194": [1.74, -0.33, -2.97], "Si139": [1.96, -1.78, -2.33], "O210": [0.56, -2.58, -2.49], "O169": [-1.41, -2.6, 2.1], "Si151": [-2.61, 2.36, 1.21], "O203": [-0.9, -3.64, -0.16], "O206": [0.07, 3.34, -1.7], "O218": [0.67, 2.92, 2.36], "Si135": [-0.46, 2.14, 3.19], "O164": [2.87, 2.87, 0.9], "O219": [0.24, 0.98, 4.06], "Si143": [3.67, -0.66, 2.36], "H124": [-1.71, -0.74, 4.12], "Si132": [2.42, 0.89, -3.74], "Si144": [-0.5, -3.5, 3.11], "O190": [3.76, 1.33, -2.96], "O212": [4.61, 0.55, 1.83]}, "top, those over 0.1 Å from the start": {"H232": [0.0, 0.0, 0.0], "O208": [-0.01, -1.13, 0.43], "Si126": [1.61, -0.37, 0.18]}, "end, those over 0.1 Å from the start": {"H232": [-0.57, -0.17, 0.93], "O208": [-0.14, -0.97, 0.58], "Si126": [1.71, -0.16, 0.09], "O215": [-2.46, -1.51, -0.27], "O204": [2.16, -1.57, -0.74], "O196": [-1.44, 1.54, 2.04], "O203": [-0.81, -3.56, -0.21]}}, "other_routes_in_r²SCAN": ["Its top lies 0.10 eV over the given one's.", "Its top lies 0.14 eV over the given one's."], "run_times": ["r²SCAN relaxation in our DFT code (231 atoms): 51 s on 16 vCPUs (AMD EPYC).", "r²SCAN single point with a search for lower states in our DFT code, 4 runs (231 atoms): 155 to 367 s each on 16 vCPUs (AMD EPYC, Intel Xeon).", "sketches of the reaction's routes from a model of springs: 5 s on 2 vCPUs (AMD EPYC).", "searches for saddles and their ends with a learned potential, and not DFT (231 atoms): 32 s on one shared H100.", "r²SCAN single point in our DFT code, 3 runs (231 atoms): 43 to 104 s each on 16 vCPUs (AMD EPYC, Intel Xeon).", "r²SCAN relaxation of a reaction's end in our DFT code, 6 runs (231 atoms): 68 to 252 s each on 16 vCPUs (AMD EPYC, Intel Xeon).", "r²SCAN elastic band in our DFT code, 3 runs (231 atoms): 886 to 1,225 s each on 16 vCPUs (Intel Xeon, Intel Xeon 6975P-C).", "HSE06 relaxation in our DFT code (231 atoms): 279 s on 16 vCPUs (AMD EPYC).", "HSE06 single point with a search for lower states in our DFT code (231 atoms): 31 s on one H200.", "HSE06 relaxation of a reaction's end in our DFT code, 2 runs (231 atoms): 200 to 408 s each on 16 vCPUs (AMD EPYC, AMD EPYC 9755).", "HSE06 elastic band in our DFT code (231 atoms): 2,315 s on 32 vCPUs (AMD EPYC).", "HSE06 single point with a search for lower states in our DFT code, 3 runs (231 atoms): 474 to 1,321 s each on 32 vCPUs (AMD EPYC, Intel Xeon).", "HISS single point with a search for lower states in our DFT code, 3 runs (231 atoms): 760 to 1,075 s each on 32 vCPUs (AMD EPYC).", "HISS single point with a search for lower states in our DFT code (231 atoms): 48 s on one H200.", "RPBE single point with a search for lower states in our DFT code, 4 runs (231 atoms): 106 to 425 s each on 16 vCPUs (AMD EPYC, Intel Xeon).", "r²SCAN displacements of hydrogen in our DFT code, 3 runs (231 atoms): 294 to 414 s each on 16 vCPUs (Intel Xeon)."]}